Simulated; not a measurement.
{"formula": "CO2", "space_group": "P4_2/mnm", "property": "refractive index and optical absorption", "method": {"name": "r²SCAN+rVV10 by independent particles, moved to HSE06's gap, without excitons, local fields, phonons or spin–orbit coupling", "program": "dft", "known_error": "In our tests on three crystals of molecules or rare-gas atoms the refractive index was 6 to 9% too high, partly because their relaxed cells are denser than the measured ones."}, "notes": ["Local fields, which are strong in a molecule or a molecular ion, would lower the index most along its bonds, and can halve the birefringence, though they hardly changed a carbonate's.", "The onsets rest on HSE06's gap, which is too narrow in such crystals, and leave out excitons, which lower a real edge and so take back much of that error, or reverse it. In our two tests, that gap lay 0.3 and 0.4 eV above the measured edge of absorption.", "The remaining notes are on the crystal's structure and ground state.", "In a crystal of molecules, the gap in r²SCAN+rVV10 was typically 35 to 45% narrower than by G₀W₀ in our tests."], "caution": "The crystal's structure or ground state is in some doubt; see the notes after the results.", "values": {"refractive_index_at_long_wavelengths": 1.51, "electronic_permittivity": 2.29, "refractive_index_at_589_nm": 1.52, "refractive_index_at_589_nm_by_polarisation": {"across c": 1.6, "along c": 1.34}, "birefringence_at_long_wavelengths": 0.251, "birefringence_at_589_nm": 0.26, "abbe_number": 68, "onset_of_direct_absorption_at_1_per_μm_eV": 9.29, "onset_above_band_gap_eV": 0.86, "onset_of_direct_absorption_at_10_per_μm_eV": 9.91, "direct_absorption_at_589_nm_per_μm": 0, "efficiency_of_an_ideal_solar_cell_0.5_μm_thick_by_direct_absorption_percent": 0.0}, "measured": ["Measured on CO2 (cubic): refractive index 1.4 (at 589 nm, solid CO2).", "Measured on CO2 (solid, Pa-3): refractive index 1.41 (at 589 nm)."], "structure": {"cell": {"a": 4.193, "c": 4.605}, "sites": [["C", "2a", 0, 0, 0], ["O", "4f", 0.1957, 0.1957, 0]], "relaxed_in": "r²SCAN+rVV10", "starting_structure": "a calculated one from the Open Quantum Materials Database"}, "ground_state": {"method": "r²SCAN+rVV10", "program": "dft", "energy_above_hull_meV_per_atom": 9, "magnetic_order": "none"}, "notes_on_the_results": {"notes": ["Every transition is moved up by 1.25 eV, which makes the least direct gap 8.95 eV, as in HSE06. The band gap in HSE06 is 8.43 eV, and without phonons nothing is absorbed between the two.", "The transition across r²SCAN+rVV10's least direct gap, at Γ, is forbidden or nearly so: its Kane energy 2|p|²/m is under 0.01 eV. The first transition at that point whose mean Kane energy is 1 eV or more lies 1.01 eV higher.", "Direct absorption that is under 1 per μm, but can still matter in a thick piece, begins at the least direct gap of 8.95 eV.", "The polarisations' onsets lie close together: their spread, from where one reaches 1 per μm to where all do, is 0.01 eV.", "Up to 16 eV, the mean ε₂, smoothed, has peaks of 13 at 10.6 eV and 1.4 at 14.2 eV.", "The remaining notes are on the crystal's structure and ground state.", "The crystal's relaxation began in space group Pnnm with 6 atoms in the primitive cell, and ended within 0.03 Å of the higher symmetry of space group P4_2/mnm.", "The crystal lies 9 meV per atom above another structure of this formula, a measured one (COD 9007643) in space group Pa-3."]}, "run_times": {"this_property": ["HSE06 single point (6 atoms, 64 k-points): 7 s on 16 vCPUs (AMD EPYC).", "r²SCAN+rVV10 single point with independent-particle optics, 2 runs (6 atoms, 200 k-points): 5 s (1 k-point for the optics, 15 empty bands) and 26 s (22 empty bands) on 4 vCPUs (AMD EPYC).", "Together these used 3.9 vCPU-minutes."]}}